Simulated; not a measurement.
{"formula": "AgZn2WO6", "space_group": "P1", "property": "Bader charges", "method": {"name": "r²SCAN, with Bader's analysis of the density", "program": "our DFT code", "known_error": "In our tests on over 100 crystals, our DFT code's and VASP's mean charges of an element differed by 0.01 e in the median, and by about 0.3 e at most, in perchlorates, where our DFT code's match a calculation with all the electrons."}, "notes": ["A Bader charge is not an oxidation state: in a salt it's usually smaller, and in an alloy it also counts how the atoms share the space.", "Our own script averages the atoms' charges, and gives any maximum of the density on a bond between two like atoms of a non-metal or metalloid to those atoms.", "The values leave out spin–orbit coupling.", "The remaining notes are on the crystal's structure and ground state.", "r²SCAN can choose the wrong magnetic order, or give one to a crystal that really has none."], "caution": "The crystal's structure or ground state is in some doubt; see the notes after the results.", "values": {"mean_charges_e": {"Ag": 1.03, "Zn": 1.37, "W": 3.13, "O": -1.15}, "mean_basin_volumes_Å3": {"Ag": 16.7, "Zn": 10.2, "W": 8.8, "O": 12.7}}, "structure": {"cell": {"a": 5.056, "b": 5.479, "c": 5.577, "alpha": 115.8, "beta": 115.7, "gamma": 89.36}, "sites": [["Ag", "1a", 0, 0, 0], ["Zn", "1a", 0.1709, 0.6865, 0.4522], ["Zn", "1a", 0.783, 0.1769, 0.4634], ["W", "1a", 0.4874, 0.4973, 0.9928], ["O", "1a", 0.1687, 0.2158, 0.8346], ["O", "1a", 0.2528, 0.7138, 0.8367], ["O", "1a", 0.4952, 0.6955, 0.369], ["O", "1a", 0.5648, 0.3355, 0.6704], ["O", "1a", 0.8174, 0.3347, 0.2106], ["O", "1a", 0.8599, 0.8263, 0.2116]], "relaxed_in": "r²SCAN", "starting_structure": "a calculated one from the Materials Project"}, "ground_state": {"method": "r²SCAN", "program": "our DFT code", "energy_above_hull_meV_per_atom": 92, "magnetic_order": "antiferromagnetic"}, "notes_on_the_results": {"notes": ["The remaining notes are on the crystal's structure and ground state.", "Without a U, the gap in r²SCAN of a compound with moments on an open d shell can be several times too narrow."]}, "run_times": {"this_property": ["Our DFT code, r²SCAN single point with Bader charges (20 atoms, 168 k-points, spin-polarised): 2.4 min on 16 vCPUs (Intel Xeon)."]}}